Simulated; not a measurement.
{"formula": "BaCr2S3", "space_group": "Cmcm", "property": "magnetic moments under pressure", "method": {"name": "r²SCAN, from cells of slightly less and more volume with the shape and atoms relaxed, at 0 K", "program": "dft", "known_error": "In our tests of r²SCAN on three strongly magnetic metals, the net moment's fall with pressure was within 12% of the measured one in two of them, but three times too small in YFe₂, and in 29 crystals whose d ln m/d ln V was 1 or more, another meta-GGA found no magnetic order in half, and typically differed by a factor of two in the rest."}, "notes": ["r²SCAN can give V, Cr or Mn moments that are too large, or that the real metal lacks, and may then make it far too soft. In one test, on ten metals in which a third or more of the atoms were of those elements and had at least 1 μB, three bulk moduli were 24 to 43% below the measured ones, and the rest within 18%.", "The remaining notes are on the crystal's structure and ground state.", "Without a U, r²SCAN can turn an insulating sulfide or selenide with moments into a metal, as r²SCAN did GaV₄S₈ in our tests, though most such metals had no gap in HSE06 either.", "r²SCAN can give a metal moments that are too large, or that the real one lacks, and can choose the wrong order.", "r²SCAN's large moments on Cr made several metals' volumes over 5% too large in our tests.", "r²SCAN puts the magnetic metals Cr, Fe and Co too low in energy beside many of their compounds, so this crystal's energy above the hull may be too high."], "caution": "The crystal's structure or ground state is in some doubt; see the notes after the results.", "structure": {"cell": {"a": 8.735, "b": 11.811, "c": 5.278}, "sites": [["Ba", "4c", 0, 0.1955, 0.25], ["Cr", "8e", 0.3539, 0, 0], ["S", "4c", 0, 0.6257, 0.25], ["S", "8g", 0.2127, 0.8796, 0.25]], "relaxed_in": "r²SCAN", "starting_structure": "a calculated one from the Alexandria database"}, "values": {"log_moment_slope_with_log_volume": 0.68, "hydrostatic_bulk_modulus_GPa": 34.8}, "ground_state": {"method": "r²SCAN", "program": "dft", "energy_above_hull_meV_per_atom": 153, "magnetic_order": "antiferromagnetic"}, "notes_on_the_results": {"notes": ["With 2% less and more volume (steps of 0.02 in ln V), and the shape and atoms relaxed, in the same magnetic order, the pressure changes by +0.74 and −0.65 GPa, which is a bulk modulus of 34.8 GPa. Each 1% of volume changes a by 0.20%, b by 0.64% and c by 0.17%.", "The integral of the spin density's size, which is 1.05 μB per atom, changes by −1.36% when squeezed and by +1.36% when stretched, so d ln m/d ln V is 0.68.", "The remaining notes are on the crystal's structure and ground state.", "In its magnetic order, a distortion shifts atoms by up to 0.01 Å, which is averaged out in the structure that is given."]}, "run_times": {"this_property": ["r²SCAN relaxation in a fixed cell, 9 runs (24 atoms, 180 k-points, spin-polarised): from 44 s (2 steps) to 2.1 min (4 steps) on 16 vCPUs (AMD EPYC), summing to 12 min."]}}